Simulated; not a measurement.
{"formula": "LiSr2ReO6", "space_group": "Fm-3m", "property": "electric field gradients and quadrupole couplings", "method": {"name": "r²SCAN", "program": "dft", "known_error": "In our tests on 74 crystals, 83 quadrupole couplings of various elements lay typically 10% from the measured ones, and within 25% four times in five, though small ones can be far off."}, "notes": ["The gradients are for atoms at rest. Vzz is the tensor's principal value of largest size. A coupling is the size of eQVzz/h, for the isotope's tabulated quadrupole moment Q (Stone, IAEA, INDC(NDS)-0833, 2021).", "Spin–orbit coupling is left out, which can move the gradients at and beside Re. In our tests it moved some heavy elements' by next to nothing, and Bi's in Bi₂Se₃ by over half.", "The remaining notes are on the crystal's structure and ground state.", "A real form can lie above another if it is made at high pressure or temperature. DFT can also misrank two forms, as r²SCAN puts rutile above anatase, and hcp Co above bcc.", "The gap in r²SCAN is typically 20 to 30% too narrow, by our tests."], "caution": "The crystal's structure or ground state is in some doubt; see the notes after the results.", "structure": {"cell": {"a": 7.848}, "sites": [["Li", "4a", 0, 0, 0], ["Sr", "8c", 0.25, 0.25, 0.25], ["Re", "4b", 0.5, 0.5, 0.5], ["O", "24e", 0.2618, 0, 0]], "relaxed_in": "r²SCAN", "starting_structure": "a calculated one from the Materials Project"}, "values": {"sites": {"Li": {"Vzz_1e21_V_per_m2": 0.0}, "Sr": {"Vzz_1e21_V_per_m2": 0.0}, "Re": {"Vzz_1e21_V_per_m2": 0.0}, "O": {"Vzz_1e21_V_per_m2": 0.22, "asymmetry": 0.0, "Vzz_axis": "along ⟨100⟩ (along its bonds to Li and Re)", "isotope": "17O", "quadrupole_coupling_size_MHz": 0.136, "highest_NQR_line_MHz": 0.041}}}, "ground_state": {"method": "r²SCAN", "program": "dft", "energy_above_hull_meV_per_atom": 7, "magnetic_order": "none"}, "notes_on_the_results": {"notes": ["Among the atoms of O, Vzz lies along 3 different directions.", "By Löwdin's projections, O's p orbital along the axis of Vzz holds 1.64 electrons, and the two across it 1.64 each on average. These counts move charge from anions to cations, so they compare only between sites with like neighbours, and to about 0.03 electron. In our tests an imbalance of under 0.2 electron followed the gradient poorly.", "The remaining notes are on the crystal's structure and ground state.", "The crystal lies 7 meV per atom above another structure of this formula, one from the Materials Project in space group I4/m."]}, "run_times": {"this_property": ["r²SCAN single point with electric field gradients (10 atoms, 7×7×7 k-mesh): 5 s on 4 vCPUs (AMD EPYC).", "r²SCAN single point (10 atoms, 7×7×7 k-mesh): 5 s on 4 vCPUs (AMD EPYC).", "Together these used 40 vCPU-seconds."]}}